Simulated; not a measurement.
{"formula": "Ti3Rh2In3", "space_group": "P-62m", "property": "dilute substitutional solute", "of": {"solute": "Si"}, "method": {"name": "r²SCAN supercell, relaxed in a fixed cell and corrected for its strain", "program": "dft", "known_error": "In pure non-magnetic metals, plain r²SCAN missed 22 measured heats of solution by 0.13 eV on average and up to 0.5, 32 changes of volume by 0.6 Å³ and up to 3.8, with transition metals' the worst, and 18 bindings with a vacancy by 0.07 eV and up to 0.2, and all three heats at saturation were 0.3 to 0.7 eV too high; no compound was checked."}, "notes": ["One atom of Si took the place of one of Rh or In or Ti in a supercell of 48 atoms that repeats every 9.5 Å, and the atoms were relaxed in the fixed cell. Each of three unlike sites was calculated."], "structure": {"cell": {"a": 7.276, "c": 3.069}, "sites": [["Ti", "3f", 0.4189, 0, 0], ["Rh", "2d", "1/3", "2/3", 0.5], ["In", "3g", 0.7635, 0, 0.5]], "relaxed_in": "r²SCAN", "starting_structure": "a calculated one from the Materials Project"}, "values": {"replaces": "Rh", "heat_of_solution_from_its_element_eV": -0.4, "chemical_potential_of_the_replaced_atom_for_that_heat_from_its_element_eV": -1.35, "heat_of_solution_at_saturation_eV": 1.06, "change_of_volume_Å3_per_solute_atom": 0.0}, "ground_state": {"method": "r²SCAN", "program": "dft", "energy_above_hull_meV_per_atom": 0, "magnetic_order": "none"}, "notes_on_the_results": {"notes": ["Its heat of solution on Rh is −0.40 eV, counted from Si (space group Fd-3m), so dissolving it gives off heat. That is for the growth of the host that favours the solute most, with a chemical potential, counted from the element at 0 K, of −1.35 eV for Rh, in equilibrium with solid Ti₂In₅ from the Materials Project and solid Ti₅Rh₂In₄ (structure by analogy). The heat would be −0.19 eV on In and 1.04 eV on Ti, in the growth that favours each. So those differences needn't be site preferences. The Si prefers the site of Rh to that of In by 0.29 eV where the host is grown poorest in Rh, the site of Rh to that of In by 0.16 eV where it is poorest in In, and the site of Rh to that of In by 0.26 eV where it is poorest in Ti. At saturation the heat on Rh is 1.06 eV, with chemical potentials, counted from the elements at 0 K, of −1.41 eV for Si and −1.29 eV for Rh, in equilibrium with solid Ti₂In₅ from the Materials Project, solid Ti₂Rh₃In₂ from Alexandria and solid Ti₅Si₃ from the Materials Project. That heat depends on how stable solid Ti₂Rh₃In₂ really is, for which only a predicted structure was used. The higher the heat at saturation, the less dissolves.", "With the Si on Rh, relaxing moves the nearest atoms: 6 Ti by 0.01 Å outwards; 3 In by 0.04 Å outwards; 2 Rh by 0.02 Å outwards. The Si stays on the site, and as nearest neighbours has 6 Ti at 2.68 Å, 3 In at 2.89 Å and 2 Rh at 3.09 Å. By the cell's stress and the host's bulk modulus, each atom of Si would hardly change the crystal's volume, by 0.0 Å³. This state has no moments, and no run started with one on the solute.", "On In the Si would change the volume by −6.7 Å³, and has 2 Rh at 2.68 Å, 6 Ti at 2.75 to 3.00 Å and 4 In at 3.07 Å. On Ti it would change the volume by −1.2 Å³, and has 4 Rh at 2.53 Å, 6 In at 2.78 to 3.32 Å and 2 Ti at 2.98 Å.", "No site between the atoms was calculated. Each cell was relaxed again after the Si had been pushed 0.3 Å off its place, so that no symmetry could hold it. That gained no more than 0.02 eV. A lower form may still have been missed. Zero-point motion and the entropy of vibrations are left out."]}, "run_times": {"this_property": ["Choice of a supercell: 3 s on 16 vCPUs (AMD EPYC).", "r²SCAN single point, 9 runs: from 29 s (8 atoms, 1,050 k-points) to 4.0 min (48 atoms, 175 k-points) on 16 vCPUs, summing to 13 min.", "r²SCAN relaxation in a fixed cell, 9 runs (48 atoms, 3×3×3 k-mesh): from 26 s (4 steps) to 98 s (5 steps) on 16 vCPUs, summing to 8.5 min.", "Together these used 5.8 vCPU-hours.", "Its runs, timed or not, include those on the perfect crystal, but not any shared ones behind its elements' energies and its competing phases."]}}